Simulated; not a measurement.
{"formula": "Rb2Zn3AcF12", "space_group": "R-3m", "property": "relaxed structure and formation energy", "method": {"name": "r²SCAN", "program": "dft", "known_error": "On oxides and halides in our tests, it missed measured formation enthalpies by 0.07 eV per atom and volumes by 1% on average."}, "notes": ["A learned potential took the relaxation's first steps, and DFT finished it. No distortion of lower symmetry was looked for, except any that an order of spins or orbitals brings, so the crystal may be unstable against one.", "The values with spin–orbit coupling rest on a further run, with no atom moved and the spins started along c. All the others leave it out.", "The hull is built from a list of measured and predicted phases of these elements, in the same method. Most of those were relaxed by a learned potential and then loosely by DFT, which in a few left the potential's cell as it was.", "The states at the Fermi level are averaged over about 0.1 eV.", "A label such as F1 counts that element's sites, in the structure's order.", "The formation energy is relative to bcc Rb, hcp Zn, fcc Ac and F₂ molecules.", "Our list of phases has no other structure of this formula, so none was compared.", "Actinium has no stable isotope, so this crystal is radioactive.", "Without a U, r²SCAN can turn an insulating oxide or halide with moments into a metal.", "r²SCAN can give a metal moments that are too large, or that the real one lacks, and can choose the wrong order."], "caution": "Some of these results are doubtful; see the notes after them.", "values": {"formation_energy_eV_per_atom": -2.989, "energy_above_hull_meV_per_atom": 39, "cohesive_energy_eV_per_atom": 4.1, "band_gap_eV": 0.0, "states_at_fermi_level_per_eV_per_atom": 0.45, "unenhanced_sommerfeld_coefficient_mJ_per_K2_per_mol_of_atoms": 1.06, "density_g_per_cm3": 4.94, "volume_Å3_per_atom": 15.34, "magnetic_order": "ferromagnetic", "kind_of_order_is_decided_in_this_method": false, "net_moment_μB_per_formula_unit": 1.0, "formation_energy_with_spin_orbit_eV_per_atom": -2.987, "band_gap_with_spin_orbit_eV": 0.0, "states_at_fermi_level_with_spin_orbit_per_eV_per_atom": 0.45, "dimensions_of_bonding": 3, "is_polar": false, "nearest_neighbours_Å": {"Zn–F": 1.93, "Ac–F": 2.56, "Rb–F": 2.7}, "neighbours": {"Rb": "9 F (3 at 2.70, 3 at 3.08 and 3 at 3.52 Å) and 1 Rb at 3.53 Å [6 more F at 3.81 Å]", "Zn": "6 F (2 at 1.93 and 4 at 2.01 Å) [ZnF₆ octahedron, angles 83 to 97°]", "Ac": "12 F (6 at 2.56 and 6 at 2.85 Å) [distorted AcF₁₂ icosahedron]", "F1": "2 Zn at 2.01 Å (141° apart), 1 Ac at 2.85 Å and 2 Rb at 3.08 and 3.52 Å", "F2": "1 Zn at 1.93 Å, 1 Ac at 2.56 Å and 1 Rb at 2.70 Å"}, "shortest_distances_of_other_pairs_Å": {"Zn–Ac": 3.53, "Zn–Zn": 3.8}, "lowest_mixture_of_other_formulas": [{"formula": "RbZn2F6", "space_group": "Pnma", "share_of_atoms": 0.5, "formation_energy_eV_per_atom": -2.456, "structure_is_by_analogy": true}, {"formula": "RbZnF3", "space_group": "Pm-3m", "share_of_atoms": 0.278, "formation_energy_eV_per_atom": -2.817, "structure_is_by_analogy": true}, {"formula": "AcF3", "space_group": "P6_3cm", "share_of_atoms": 0.222, "formation_energy_eV_per_atom": -4.577, "structure_is_by_analogy": true}], "energy_above_that_mixture_meV_per_atom": 39}, "structure": {"cell": {"a": 7.597, "c": 16.571}, "sites": [["Rb", "6c", 0, 0, 0.3936], ["Zn", "9d", 0.5, 0, 0.5], ["Ac", "3a", 0, 0, 0], ["F", "18h", 0.1229, 0.8771, 0.1417], ["F", "18h", 0.1501, 0.8499, 0.7177]], "relaxed_in": "r²SCAN", "before_relaxation": {"source": "a calculated one from the Alexandria database", "space_group": "R-3m", "cell": {"a": 7.73, "c": 16.942}, "sites": [["Rb", "6c", 0, 0, 0.3903], ["Zn", "9d", 0.5, 0, 0.5], ["Ac", "3a", 0, 0, 0], ["F", "18h", 0.123, 0.877, 0.1427], ["F", "18h", 0.1534, 0.8466, 0.717]]}}, "notes_on_the_results": {"notes": ["Through its 6 F, Zn shares faces with 2 Ac, and corners with 4 Zn (Zn–F–Zn 141°). Through its 12 F, Ac shares faces with 6 Zn. That count leaves out Rb.", "The magnetic order is undecided, since a rougher run with opposed spins, which are slight within the atomic spheres, ended near or below parallel spins and wasn't followed up.", "Its Fermi level lies less than 0.1 eV below a gap of about 5.8 eV, with 1 hole between them for every 18 atoms."]}, "run_times": {"relaxation_and_ground_state": ["The learned potential PET-MAD, first guess at the structure, which DFT may not use (18 atoms): 13 s on 4 vCPUs (AMD EPYC).", "r²SCAN single point, 4 runs (18 atoms): from 16 s (4×4×4 k-mesh, light settings) to 43 s (4×4×4 k-mesh, spin-polarised, light settings) on 4 vCPUs (Intel Xeon), summing to 2.1 min.", "r²SCAN single point, 7 runs: from 14 s (18 atoms, 7×7×7 k-mesh) to 47 s (36 atoms, 32 k-points, spin-polarised, light settings) on 16 vCPUs, summing to 3.0 min.", "r²SCAN relaxation, 3 runs (18 atoms): from 57 s (175 k-points, 6 steps) to 2.8 min (175 k-points, spin-polarised, 9 steps) on 16 vCPUs (Intel Xeon), summing to 5.1 min.", "r²SCAN single point with band energies, 2 runs (18 atoms, 7×7×7 k-mesh, spin-polarised): 43 s (bands at 13 k-points) and 65 s (bands at 88 k-points) on 16 vCPUs (Intel Xeon).", "r²SCAN single point with density of states (18 atoms, 4×4×4 k-mesh, 8×8×8 k-mesh for the density of states, spin-polarised): 44 s on 16 vCPUs (Intel Xeon).", "r²SCAN+SOC single point with density of states (18 atoms, 4×4×4 k-mesh, 8×8×8 k-mesh for the density of states): 3.1 min on 16 vCPUs (Intel Xeon).", "Together these used 3.8 vCPU-hours."]}}